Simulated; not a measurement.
{"formula": "CeCdI6", "space_group": "P-31m", "property": "spin–orbit splittings at the band edges", "method": {"name": "r²SCAN with spin–orbit coupling", "program": "dft", "known_error": "In our tests on 11 semiconductors with no atom heavier than tellurium, r²SCAN's split-off energies were typically 5% under the measured ones (in Carrier and Wei, arXiv:cond-mat/0403409), while its gaps are usually too narrow, and its spin splittings have had only one test against measurement (Sakano et al., arXiv:1205.3005)."}, "notes": ["The bands, and so the gap, were made self-consistent with spin–orbit coupling, with no atom moved.", "The crystal has an inversion, which with time reversal keeps every level twofold, so no band's spins are split.", "Coordinates of k are in the reciprocal axes of the conventional cell.", "The remaining notes are on the crystal's structure and ground state.", "r²SCAN leaves the 4f electron of trivalent Ce at the Fermi level, which can make an insulator a metal. A partly filled 4f shell has several states in r²SCAN, and a calculation can end in one that is up to 0.1 eV per atom above the lowest."], "caution": "The crystal's structure or ground state is in some doubt; see the notes after the results.", "structure": {"cell": {"a": 7.285, "c": 7.203}, "sites": [["Ce", "1a", 0, 0, 0], ["Cd", "1b", 0, 0, 0.5], ["I", "6k", 0.3311, 0, 0.2532]], "relaxed_in": "r²SCAN+rVV10", "starting_structure": "a calculated one from the Alexandria database"}, "values": {"r²SCAN_gap_without_the_coupling_eV": 0.75, "r²SCAN_gap_with_the_coupling_eV": 0.67, "valence_top_at": "near k = (0.67, −0.33, 0.02)", "conduction_bottom_at": "Γ", "valence_spin_splitting_meV": 0, "valence_spin_splitting_coefficient_α_eV_Å": 0, "conduction_spin_splitting_meV": 0, "conduction_spin_splitting_coefficient_α_eV_Å": 0}, "ground_state": {"method": "r²SCAN+rVV10", "program": "dft", "energy_above_hull_meV_per_atom": 62, "magnetic_order": "none"}, "notes_on_the_results": {"notes": ["Without the coupling, neither edge is a threefold level that lies clear of the other bands, so no split-off energy is given.", "The remaining notes are on the crystal's structure and ground state.", "The crystal's relaxation began in space group C2/m with 8 atoms in the primitive cell, and ended within 0.03 Å of the higher symmetry of space group P-31m.", "At its size, the gap in r²SCAN+rVV10 is typically 20 to 40% too narrow, by our tests, and can be under half the real one.", "Its Ce comes out tetravalent, with no moment, which is doubtful in a compound without N, O, F or Cl: in our tests Ce was trivalent in all 30 such compounds that had a gap and a measured structure, though most of their formulas ask for that. So the real crystal, if it exists, may have moments on Ce, and then a narrower gap or none, whatever the method's usual error."]}, "run_times": {"this_property": ["r²SCAN single point, 2 runs (8 atoms): 13 s (32 k-points) and 54 s (5×5×5 k-mesh) on 4 vCPUs (Intel Xeon).", "r²SCAN single point with band energies (8 atoms, 72 k-points, bands at 137 k-points): 11 s on 16 vCPUs (AMD EPYC).", "r²SCAN single point with band energies (8 atoms, 72 k-points, bands at 21 k-points): 26 s on 4 vCPUs (Intel Xeon).", "r²SCAN+SOC single point with band energies (8 atoms, 45 k-points, with a search for the band edges over many further k-points): 14 s on 16 vCPUs (AMD EPYC).", "Together these used 13 vCPU-minutes."]}}